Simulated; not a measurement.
{"material": "amorphous Sb₅₄Si₁₄Se₃₂", "family": "selector and phase-change alloys", "design": {"base": "Sb", "second": "Se", "second_percent": 32, "third": "Si", "third_percent": 14, "fourth": null, "fourth_percent": 0}, "nominal_atomic_percent": {"Sb": 54.0, "Se": 32.0, "Si": 14.0}, "method": "One cell of this glass, which learned potentials quenched from the melt and DFT then relaxed. One cell's values scatter about the glass's. The melts were cooled under a load, which was chosen to bring six trial glasses near their measured densities. So fast a quench leaves more disorder than a real glass has, and the composition may really crystallise or unmix. VASP then calculated the cells in r²SCAN+rVV10 at one k-point, without spin. A cell counts as relaxed if no force is over 0.15 eV/Å. A learned potential proposes how the ions follow a strain or a field, and directions in which it slides are pinned. That can leave one cell's modulus a fifth too high. The moduli are Voigt's averages, an upper bound. Neighbours are counted within 0.4 Å of the sum of their covalent radii but not across four-membered rings, and their means are over the atoms. The mean bond length averages each kind of bond's median. The formation energy is from the elements' crystals and molecules, whose runs had their own cutoff and k-meshes, with no correction. The electrons' responses are plain r²SCAN's. The spectrum is of independent electrons on a finer mesh, with the empty bands raised by HSE06's shift. Tauc's line is fitted where α is 100,000 to 400,000 per cm. The index is at 1550 nm, from that spectrum alone. The index leaves out the defects' absorption, below the Tauc gap or under 0.25 eV in r²SCAN. A nearly gapless cell's index can be a fifth from the others'.", "check_against_measurements": {"summary": "Against measurements on chalcogenide films and glasses, this method's mean error, and its root-mean-square error in a change, were: density 3% low and 4% (32 cases, and 1 with no value); Young's modulus 14% low and 20% (32 cases); index 7% high and 11% (18 cases); dielectric constant κ 4% high and 24% (8 cases, and 2 with no value); Tauc gap 22% low and 29% (27 cases). Over amorphous materials of all sorts, they were 1% high and 2% for 50 bond lengths, and 1% high and 13% for 53 coordination numbers. Between like materials the Tauc gap did no better than predicting no change. There were too few cases to judge dielectric constant κ. No formation energy or thermal conductivity was compared.", "properties": {"density": {"bar": "met", "least_change_taken_as_resolved": "10%"}, "Young's modulus": {"bar": "missed, with an error in a change of 20%, against a bar of 13% and 44% for predicting no change", "least_change_taken_as_resolved": "22%"}, "refractive index": {"bar": "missed, with an error in a change of 11%, against a bar of 3.5% and 22% for predicting no change", "least_change_taken_as_resolved": "13%"}, "mean bond length": {"bar": "missed, with an error in a change of 2.7% among films, against a bar of 2% and 22% for predicting no change", "least_change_taken_as_resolved": "4%"}, "mean coordination number": {"bar": "missed, with an error in a change of 13% (15% among films), against a bar of 10% and 69% for predicting no change", "least_change_taken_as_resolved": "17%"}}, "failed": {"Tauc gap, between like materials": "an error in a change of 29%, against a bar of 9% and 24% for predicting no change"}}, "caution": "Some of these results are doubtful; see the notes after them.", "atoms_in_the_cell": {"Sb": 54, "Se": 32, "Si": 14}, "density_g_per_cm3": 5.037, "youngs_modulus_gpa": 23.281, "mean_coordination": 2.88, "mean_bond_length_angstrom": 2.657, "formation_energy_ev_per_atom": -0.065, "bulk_modulus_gpa": 18.888, "shear_modulus_gpa": 8.992, "failures": [], "structure_from_the_learned_potential": {"cubic_cell_side_angstrom": 14.478, "positions_angstrom": {"Sb": [[11.033, 9.271, 4.423], [7.139, 11.726, 4.673], [2.742, 7.835, 0.343], [0.806, 6.276, 9.627], [7.78, 9.816, 1.113], [12.923, 8.118, 6.341], [11.929, 10.918, 8.701], [12.648, 2.921, 2.017], [0.97, 7.373, 5.309], [8.186, 5.647, 6.113], [10.299, 8.521, 8.566], [7.511, 9.12, 5.781], [11.145, 12.182, 11.21], [1.302, 0.768, 14.394], [10.211, 8.749, 0.067], [0.053, 3.247, 6.559], [11.066, 5.491, 5.404], [12.115, 0.211, 1.057], [14.26, 5.49, 3.591], [12.825, 11.409, 3.806], [14.287, 13.86, 12.424], [14.245, 2.76, 9.457], [13.88, 7.496, 1.541], [10.728, 2.774, 4.17], [9.884, 12.036, 6.956], [4.359, 2.166, 5.107], [2.513, 1.877, 9.743], [13.499, 14.381, 9.114], [4.561, 8.905, 6.0], [10.3, 0.31, 7.613], [3.79, 6.484, 3.477], [2.706, 2.265, 2.737], [0.127, 13.868, 2.147], [7.966, 7.812, 3.185], [13.892, 2.22, 12.693], [11.897, 0.3, 5.225], [11.088, 7.264, 2.397], [12.234, 6.381, 9.393], [2.211, 1.42, 6.9], [14.455, 13.964, 6.479], [8.35, 3.421, 8.002], [1.527, 8.431, 12.21], [0.347, 10.18, 2.114], [1.906, 5.34, 7.108], [7.958, 1.216, 6.109], [4.68, 4.935, 5.773], [9.3, 11.502, 2.837], [8.247, 1.192, 0.578], [9.787, 14.457, 2.735], [14.237, 10.866, 6.261], [6.222, 5.744, 2.14], [2.001, 10.233, 4.514], [1.598, 13.637, 10.192], [1.559, 5.206, 0.077]], "Se": [[4.017, 5.6, 10.979], [5.821, 3.435, 8.756], [5.914, 14.414, 7.209], [5.283, 10.563, 3.127], [7.086, 4.183, 4.239], [3.341, 12.162, 0.453], [4.739, 0.66, 12.945], [3.697, 9.512, 11.276], [4.516, 7.456, 8.233], [5.235, 7.231, 14.077], [8.838, 3.712, 0.874], [0.989, 8.789, 8.8], [11.609, 4.441, 7.782], [12.421, 8.488, 11.852], [11.961, 5.436, 13.527], [6.78, 3.997, 12.434], [0.522, 1.381, 3.822], [9.782, 0.358, 13.113], [0.514, 10.865, 12.555], [12.021, 11.008, 0.329], [3.806, 10.864, 7.668], [6.931, 12.512, 13.557], [2.733, 12.905, 4.263], [5.04, 12.538, 10.263], [7.565, 6.634, 9.965], [10.537, 3.044, 10.946], [9.206, 10.536, 11.904], [8.383, 6.774, 13.86], [5.563, 14.217, 2.186], [7.808, 0.191, 10.469], [3.746, 3.745, 14.261], [7.883, 11.367, 8.51]], "Si": [[6.135, 4.893, 10.439], [2.043, 4.774, 2.582], [6.176, 13.775, 11.789], [11.003, 3.644, 0.155], [12.72, 10.655, 12.689], [5.126, 13.533, 0.048], [6.758, 13.287, 8.957], [3.253, 9.156, 9.068], [10.911, 5.227, 11.476], [4.917, 5.195, 13.037], [11.265, 2.091, 12.95], [4.14, 12.446, 2.606], [9.084, 6.687, 11.733], [10.2, 8.656, 11.147]]}}, "structure_relaxed_by_dft": {"cubic_cell_side_angstrom": 14.628, "positions_angstrom": {"Sb": [[11.313, 9.164, 4.689], [7.202, 11.891, 4.679], [2.671, 7.885, 0.199], [0.82, 6.2, 9.799], [7.876, 9.949, 1.114], [13.362, 8.317, 6.53], [12.013, 10.973, 8.726], [12.652, 3.027, 2.151], [1.221, 7.451, 5.434], [8.262, 5.608, 6.077], [10.438, 8.541, 8.787], [7.524, 9.276, 5.815], [11.345, 12.22, 11.249], [1.286, 0.596, 14.624], [10.322, 8.805, 0.162], [0.464, 3.251, 6.63], [11.236, 5.513, 5.707], [12.183, 0.317, 1.172], [14.548, 5.612, 3.693], [12.753, 11.514, 3.983], [14.383, 13.994, 12.59], [14.561, 2.886, 9.451], [14.108, 7.711, 1.704], [10.809, 2.902, 4.385], [9.905, 12.187, 7.096], [4.515, 2.394, 5.078], [2.587, 1.761, 9.837], [13.594, 0.073, 9.138], [4.582, 8.975, 6.101], [10.27, 0.324, 7.848], [3.988, 6.549, 3.492], [2.787, 2.373, 2.752], [0.044, 14.086, 2.328], [8.092, 7.986, 3.205], [14.087, 2.197, 12.848], [11.851, 0.398, 5.425], [11.328, 7.335, 2.493], [12.392, 6.495, 9.664], [2.509, 1.251, 6.965], [14.503, 14.268, 6.48], [8.397, 3.454, 8.019], [1.397, 8.521, 12.236], [0.167, 10.488, 2.2], [2.131, 5.466, 7.318], [8.04, 1.209, 6.15], [4.717, 5.098, 5.865], [9.427, 11.638, 2.847], [8.348, 0.902, 0.169], [9.671, 14.522, 2.57], [14.514, 11.116, 6.326], [6.489, 5.804, 2.188], [2.043, 10.509, 4.462], [1.44, 13.749, 10.26], [1.506, 5.257, 0.102]], "Se": [[4.069, 5.663, 11.003], [5.907, 3.56, 8.803], [5.937, 14.601, 7.219], [5.379, 10.732, 3.146], [7.813, 4.234, 3.911], [3.313, 12.195, 0.481], [4.586, 0.561, 13.028], [3.623, 9.565, 11.388], [4.746, 7.655, 8.395], [5.153, 7.249, 14.209], [8.793, 3.438, 0.582], [1.013, 8.705, 8.883], [11.839, 4.515, 8.045], [12.529, 8.549, 12.117], [12.019, 5.407, 13.792], [6.749, 4.042, 12.557], [0.52, 1.623, 3.805], [10.149, 0.211, 13.022], [0.495, 10.973, 12.803], [12.047, 11.153, 0.289], [3.689, 10.93, 7.689], [6.788, 12.52, 13.519], [2.787, 13.11, 4.227], [4.949, 12.686, 10.225], [7.724, 6.663, 10.137], [10.646, 3.106, 11.122], [9.35, 10.677, 12.008], [8.442, 6.783, 14.095], [5.594, 14.363, 2.047], [7.661, 0.263, 10.578], [3.617, 3.755, 14.25], [7.869, 11.562, 8.639]], "Si": [[6.211, 4.969, 10.552], [2.166, 4.893, 2.604], [6.038, 13.884, 11.819], [11.032, 3.54, 0.166], [12.853, 10.739, 12.848], [5.059, 13.581, 14.581], [6.72, 13.484, 9.01], [3.263, 9.209, 9.159], [11.011, 5.287, 11.699], [4.859, 5.236, 13.114], [11.464, 2.084, 13.056], [4.215, 12.592, 2.582], [9.174, 6.735, 11.976], [10.3, 8.722, 11.375]]}}, "notes_on_the_results": {"known_limit": "A later test found that the cells of amorphous Sb₅₄Si₁₄Se₃₂ have partly unmixed. On average, Sb is 81% of the atoms in a cell's richer half and 29% in the other, where a random mix would give about 62% and 46%. The means over the cells may therefore depend on their size, and needn't be a uniform film's."}, "run_times": ["melt and quench on a learned NEP in LAMMPS, and an anneal on PET-MAD-S 1.6, 6 runs (100 atoms): 999 to 1,168 s each on 4 vCPUs (AMD EPYC).", "r²SCAN+rVV10 relaxation in VASP, 6 runs (100 atoms): 530 to 1,325 s each on 16 vCPUs (AMD EPYC, Intel Xeon).", "r²SCAN response to a field in VASP, with no result, 3 runs: 91 to 6,946 s each on 16 vCPUs (AMD EPYC, Intel Xeon).", "r²SCAN+rVV10 elastic constants in VASP, 6 runs (100 atoms): 570 to 1,679 s each on 16 vCPUs (AMD EPYC).", "HSE06 levels in VASP, 4 runs (100 atoms): 157 to 225 s each on 16 vCPUs (AMD EPYC, Intel Xeon).", "r²SCAN optical spectrum in VASP, 4 runs (100 atoms): 571 to 597 s each on 16 vCPUs (AMD EPYC).", "r²SCAN response to a field in VASP (100 atoms): 7,701 s on 16 vCPUs (Intel Xeon)."]}